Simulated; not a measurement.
{"material": "A free film of polar orthorhombic (Pmn2₁) HfO2 with (110) faces, 3 layers of cations thick, at its crystal's own lattice, bare", "series": ["A free film of HfO2 with faces that come from the fluorite cube's {111}, 3 layers of cations thick, at its crystal's own lattice, bare. What changes is the phase and its face.", "A free film of polar orthorhombic (Pmn2₁) HfO2 with (110) faces, at its crystal's own lattice, bare. What changes is the thickness."], "method": "Plane-wave PAW DFT in VASP 6.6.1, with static nuclei and a 600 eV cutoff, on a neutral periodic film of Hf12O24 with 14 Å of vacuum and a dipole correction. It was cut from the crystal's r²SCAN+rVV10 structure (indexed on a cell of 3.406, 5.131 and 3.787 Å at 90.0°, 90.0° and 90.0°), with a face of 7.230 × 7.230 Å at 63.2°. Energies are on a 1×2 k-mesh that is shifted off Γ. Levels are on a 2×2 one with Γ, which can miss a band's edge, and so are HSE06's energies, as differences from r²SCAN+rVV10's. One-shot HSE06 is HSE06's energy and levels on r²SCAN+rVV10's orbitals, without self-consistency. There is no vibrational energy, substrate or electrode. The learned potential PET-MAD, with an electrostatic term of ours, relaxed 267 arrangements of a face on 1 cut between the layers of cations, with the inside held, and then 10 whole films. It also relaxed 3 starts made from the forms that like films take at another thickness or strain, in a smaller cell or in a like compound. With steps from PET-MAD, r²SCAN+rVV10 relaxed 1 structure. No larger cell was searched, and no other phase unless this film or a like one fell into it. Every atom was free, with no symmetry. The other functionals' values are single points on that structure and on its crystal's. By our own marks, a film keeps its phase if at most a twentieth of its middle layers' bonds break, as few are new, and as vectors they lie within 0.35 Å of the crystal's on average. A bond that moves by over 1.2 Å counts as broken.", "known_errors": ["r²SCAN+rVV10's bare surface energies, as means over Wulff shapes, against 17 measured on oxides, nearly all by calorimetry on powders: 28% off on average (our mark is 25%), and 7 are too large in size; the changes between them are 79% off (mark 50%), and 37 of 49 go the right way. This missed our marks. The measurements disagree too: monoclinic ZrO2 has 3.45 J/m² by its heat of solution (Radha et al., 2009), and 1.93 by that of adsorbing water (Drazin and Castro, 2015).", "r²SCAN+rVV10's shifts of the outer atoms, against 18 from diffraction on TiO2, Al2O3, MgO and ZnO: 64% off on average (our mark is 40%), and 12 are too large in size; 16 of 18 have the right sign. This missed our marks.", "The crystals' ionisation energies in HSE06, one-shot or self-consistent, against 9 from photoemission on oxides and GaN: 7% off on average (our mark is 10%), and 3 are too large in size; the changes between them are 71% off (mark 50%), and 24 of 27 go the right way. This missed our marks.", "A search with twice the effort, from another seed, found a lower form, by over 0.02 J/m², in 0 of 40 bare films that keep their phase. The largest gain was 0.00 J/m², or 0% of their mean surface energy.", "The records give the forms so found, but a film with no such start may have missed as much.", "In PBEsol, Quantum ESPRESSO's energies for each area differ from VASP's by 1.1% on average, in 82 of our bare films.", "On average over the 348 of our bare HfO2 films that had both, one-shot HSE06 differs from self-consistent HSE06 by 0.3% in the energy for each area, +0.05 eV (+0.6%) in the ionisation energy and +0.13 eV (+2.5%) in the gap.", "Another code, our DFT code, with its own PAW files, puts the polar, antipolar and tetragonal crystals' r²SCAN+rVV10 energies over the monoclinic's within 2.1 meV per cation of VASP's, and within 3.5%."], "thickness_at_the_crystal's_density_nm": 0.85, "r²SCAN+rVV10_phase": "Of the 56 bonds that its middle has as cut, it has broken 0, and it has made 0 new. As vectors they lie 0.07 Å from the crystal's. The coordination there is 6.8. So it keeps its phase.", "energies": {"about": "The film's energy over that of its crystal, for the area of its two faces, so it's their mean.", "surface_energy_J_per_m2": {"r²SCAN+rVV10": 1.655, "r²SCAN": 1.414, "PBEsol": 1.337, "LDA": 1.578, "one-shot HSE06": 1.295, "HSE06": 1.292, "spread_as_percent_of_the_main_value": 22}, "the_compound's_usual_phase": "monoclinic (P2₁/c)", "the_film's_energy_over_that_phase's_crystal_meV_per_cation": {"r²SCAN+rVV10": 912.8, "r²SCAN": 811.1, "PBEsol": 763.8, "LDA": 866.5, "one-shot HSE06": 764.8, "HSE06": 762.6}, "its_own_crystal's_part_of_that_meV_per_cation": {"r²SCAN+rVV10": 109.9, "r²SCAN": 125.0, "PBEsol": 115.1, "LDA": 101.0, "one-shot HSE06": 136.2, "HSE06": 135.6}}, "r²SCAN+rVV10_stress": {"about": "The film's stress beyond its crystal's, as the mean of its two faces. It's positive where a face would shrink, and x is along the cell's first axis.", "surface_stress_N_per_m": {"xx": 5.03, "yy": 4.32, "xy": 0.68}}, "r²SCAN+rVV10_polarisation": {"cations'_mean_shift_against_the_anions_along_x_y_and_the_normal_A": {"in_the_crystal": [0.164, -0.267, 0.0], "in_the_film's_middle": [0.175, -0.284, 0.0]}, "about_that_shift": "The film's is the crystal's, plus the mean change in each middle cation's offset from the centre of the 8 anions that are its nearest in the unstrained crystal. ", "that_shift_in_the_middle_along_the_crystal's_as_percent_of_it": 106}, "levels_eV": {"the_top's_vacuum_over_the_bottom's": {"r²SCAN+rVV10": 0.0, "r²SCAN": 0.0, "PBEsol": 0.0, "LDA": 0.0, "HSE06": 0.0}, "about_the_edges": "Against the vacuum beside each face. The film's own edges are its last filled and first empty levels, wherever in the film they lie. The crystal's edges are those of the bulk, placed by the mean potential at the middle layers' cations, so they leave out surface states and confinement.", "the_film's_own_edges": {"r²SCAN+rVV10": {"top": {"ionisation_energy": 6.8, "electron_affinity": 2.71}, "bottom": {"ionisation_energy": 6.8, "electron_affinity": 2.71}, "gap": 4.1}, "one-shot HSE06": {"top": {"ionisation_energy": 7.55, "electron_affinity": 2.25}, "bottom": {"ionisation_energy": 7.55, "electron_affinity": 2.26}, "gap": 5.3}, "HSE06": {"top": {"ionisation_energy": 7.48, "electron_affinity": 2.29}, "bottom": {"ionisation_energy": 7.48, "electron_affinity": 2.3}, "gap": 5.18}}, "the_crystal's_edges": {"r²SCAN+rVV10": {"top": {"ionisation_energy": 7.15, "electron_affinity": 2.87}, "bottom": {"ionisation_energy": 7.15, "electron_affinity": 2.88}, "gap": 4.27}, "one-shot HSE06": {"top": {"ionisation_energy": 7.9, "electron_affinity": 2.39}, "bottom": {"ionisation_energy": 7.9, "electron_affinity": 2.39}, "gap": 5.51}, "HSE06": {"top": {"ionisation_energy": 7.85, "electron_affinity": 2.42}, "bottom": {"ionisation_energy": 7.85, "electron_affinity": 2.42}, "gap": 5.43}}}, "r²SCAN+rVV10_structure": {"about": "Coordinations are Hoppe's effective ones, with their weighted bond lengths. An anion's charge is Bader's, with its hydrogens'. A face's anions are those down to 1.2 Å under its outer layer of cations.", "space_group_within_0.05_A": "P2_1", "its_cut_leaves_two_like_faces": true, "the_crystal": {"coordination": 6.7, "bond_A": 2.128, "bader_charge_e": 2.66, "anions": ["4 O on 3 cations at 2.09 Å, -1.32 e", "4 O on 4 cations at 2.19 Å, -1.34 e"]}, "layers_of_cations_from_the_top": {"coordination": [5.7, 6.8, 5.7], "bond_A": [2.114, 2.124, 2.114], "bader_charge_e": [2.64, 2.66, 2.64]}, "spacings_between_them_A": [2.805, 2.805], "their_changes_from_the_crystal's_percent": [-1.1, -1.1], "each_face's_anions_and_any_foreign_ones_inside": {"top": ["2 O on 2 cations at 2.03 Å, -1.29 e", "4 O on 3 cations at 2.14 Å, -1.34 e", "2 O on 4 cations at 2.19 Å, -1.34 e"], "bottom": ["2 O on 2 cations at 2.03 Å, -1.29 e", "4 O on 3 cations at 2.14 Å, -1.34 e", "2 O on 4 cations at 2.19 Å, -1.34 e"]}, "cell_A": [[7.23, 0.0, 0.0], [3.262, 6.452, 0.0], [0.0, 0.0, 21.4]], "fractional_positions": {"O": "0.0484 0.2039 0.6733; 0.5484 0.7039 0.6733; 0.6620 0.1567 0.6599; 0.1620 0.6567 0.6599; 0.8162 0.7863 0.6048; 0.3162 0.2863 0.6048; 0.7733 0.4154 0.5881; 0.2733 0.9154 0.5881; 0.4049 0.5368 0.5424; 0.9049 0.0368 0.5424; 0.0287 0.4944 0.5271; 0.5287 0.9944 0.5271; 0.1674 0.1331 0.4729; 0.6674 0.6331 0.4729; 0.1250 0.7569 0.4576; 0.6250 0.2569 0.4576; 0.7464 0.8885 0.4119; 0.2464 0.3885 0.4119; 0.3754 0.8456 0.3953; 0.8754 0.3456 0.3953; 0.5050 0.4999 0.3402; 0.0050 0.9999 0.3402; 0.4578 0.1134 0.3267; 0.9578 0.6134 0.3267", "Hf": "0.4907 0.4805 0.6343; 0.9907 0.9805 0.6343; 0.0140 0.4664 0.6279; 0.5140 0.9664 0.6279; 0.8456 0.8081 0.5022; 0.3456 0.3081 0.5022; 0.3537 0.8162 0.4978; 0.8537 0.3162 0.4978; 0.1954 0.1478 0.3721; 0.6954 0.6478 0.3721; 0.6812 0.1711 0.3658; 0.1812 0.6711 0.3658"}}, "run_times": ["a crystal's r²SCAN+rVV10 relaxation in VASP, with steps from PET-MAD (12 atoms): 437 s on 8 vCPUs (AMD EPYC).", "a search of the faces with the learned potential PET-MAD, 2 runs (36 atoms): 187 to 386 s each on 16 vCPUs (AMD EPYC).", "a film's r²SCAN+rVV10 relaxation in VASP, with steps from PET-MAD (36 atoms): 401 s on 16 vCPUs (AMD EPYC).", "relaxations with the learned potential PET-MAD (36 atoms): 31 s on 8 vCPUs (AMD EPYC).", "a film's single points in VASP, in r²SCAN+rVV10, r²SCAN, PBEsol and the LDA, with Bader's charges by critic2 (36 atoms): 457 s on 16 vCPUs (AMD EPYC).", "a film's one-shot HSE06 single point in VASP, after one in r²SCAN+rVV10 (36 atoms): 438 s on 16 vCPUs (AMD EPYC).", "a film's HSE06 single point in VASP, after one in r²SCAN+rVV10 (36 atoms): 1,566 s on 32 vCPUs (Intel Xeon).", "a crystal's single points in VASP, in r²SCAN+rVV10, r²SCAN, PBEsol and the LDA, with Bader's charges by critic2, 2 runs (12 atoms): 237 to 302 s each on 8 vCPUs (AMD EPYC).", "a crystal's one-shot HSE06 single point in VASP, after one in r²SCAN+rVV10, 3 runs (12 atoms): 135 to 234 s each on 8 vCPUs (AMD EPYC).", "a crystal's HSE06 single point in VASP, after one in r²SCAN+rVV10, 3 runs (12 atoms): 583 to 1,073 s each on 32 vCPUs (AMD EPYC).", "a crystal's r²SCAN+rVV10 relaxation in VASP, with steps from PET-MAD (12 atoms): 473 s on 16 vCPUs (AMD EPYC).", "a crystal's single points in VASP, in r²SCAN+rVV10, r²SCAN, PBEsol and the LDA, with Bader's charges by critic2 (12 atoms): 176 s on 16 vCPUs (AMD EPYC)."]}